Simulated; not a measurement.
{"series": "Cu(C2H4)*, on the clean faces of conductors", "what_changes": "the face", "about": "These values are gathered from the members' own records, and the series may have further members that aren't given here. A pair of members is compared in the methods that have both. The methods disagree on it if two put it in opposite orders, each by more than any stated margin, and it's otherwise too close to tell if one is within that margin. Signs are counted likewise. A percentage is null where the mean size is within the margin. Agreement between methods doesn't show that they're right.", "quantities": [{"quantity": "the energy of Cu(solid) + 2 CH4(g) → Cu(C2H4)* + 2 H2(g), in eV", "methods_and_checks": ["Plane-wave PAW DFT. rev-vdW-DF2 made the structures and vibrations, from starts that learned potentials proposed, and r²SCAN+rVV10, optB88-vdW and RPBE are single points on those structures. optB88-vdW is close kin to rev-vdW-DF2, so their agreement shows little, and RPBE has no dispersion, so it binds large fragments too weakly. A star marks what is adsorbed. Each fragment is alone in its cell on a clean face, where a film that grows is crowded and rough. Energies are electronic, with no zero-point energy unless they say so. Against 9 binding energies of H, O and small molecules on Ru, Rh and Ir, derived from measurements, the mean absolute error was 0.33 eV (29% of the mean size) in rev-vdW-DF2, 0.49 (43%) in r²SCAN+rVV10, 0.33 (29%) in optB88-vdW and 0.29 (25%) in RPBE. In rev-vdW-DF2, all of them were too strong. RPBE's error is mostly that of NH₃ and two alkanes, which it binds too weakly or not at all. In rev-vdW-DF2, 7 differences between them of over 0.2 eV (0.61 on average) were 25% off, and 100% had the right sign. So rev-vdW-DF2 missed our pass mark (0.2 eV and 25%, with differences under 50% off and 85% right in sign). Trends between faces are barely tested. No measured case had a halogen, a precursor or a large ligand, or was on Mo or a compound. In all 26 whole reactions that were checked against tabulated enthalpies (of metal halides, carbonyls and RuO₄), all four methods put the way from the gaseous precursor to the film too far uphill, by a mean 1.6 to 1.9 eV a molecule (47% to 57% of the mean size). Their spread doesn't show this error, and how it's shared among the steps is unknown."], "members": [{"member": "Cu(111)", "rev-vdW-DF2": 2.16, "r²SCAN+rVV10": 2.34, "optB88-vdW": 2.09, "RPBE": 2.48}, {"member": "η₂-CuAl(001)", "rev-vdW-DF2": 1.7, "r²SCAN+rVV10": 1.88, "optB88-vdW": 1.64, "RPBE": 2.28}, {"member": "θ-CuAl₂(001)", "note": "In DFT 1 of its 5 starts didn't stay whole, and the lowest of those became Cu* + C2H4*, so this minimum may be a high and short-lived one, whose energy is no guide to how strongly the face binds it.", "rev-vdW-DF2": 1.75, "r²SCAN+rVV10": 1.93, "optB88-vdW": 1.73, "RPBE": 2.09}, {"member": "θ-CuAl₂(101)", "rev-vdW-DF2": 1.79, "r²SCAN+rVV10": 1.88, "optB88-vdW": 1.79, "RPBE": 2.22}], "agreement": {"margin": 0.05, "all methods but RPBE": {"on_each_member's_sign": {"agree": 4, "disagree": 0}, "on_each_pair's_order": {"agree": 3, "disagree": 0, "too_close_to_tell": 3}}, "all methods": {"on_each_member's_sign": {"agree": 4, "disagree": 0}, "on_each_pair's_order": {"agree": 3, "disagree": 2, "too_close_to_tell": 1}}, "r²SCAN+rVV10 against rev-vdW-DF2": {"on_each_member's_sign": {"agree": 4, "disagree": 0}, "on_each_pair's_order": {"agree": 3, "disagree": 0, "too_close_to_tell": 3}, "mean_difference": 0.157, "mean_absolute_difference_as_percent_of_the_mean_size": 8.5, "mean_absolute_difference_in_changes_between_members_as_percent_of_their_mean_size": 19.0}, "optB88-vdW against rev-vdW-DF2": {"on_each_member's_sign": {"agree": 4, "disagree": 0}, "on_each_pair's_order": {"agree": 4, "disagree": 0, "too_close_to_tell": 2}, "mean_difference": -0.0375, "mean_absolute_difference_as_percent_of_the_mean_size": 2.0, "mean_absolute_difference_in_changes_between_members_as_percent_of_their_mean_size": 17.6}, "RPBE against rev-vdW-DF2": {"on_each_member's_sign": {"agree": 4, "disagree": 0}, "on_each_pair's_order": {"agree": 3, "disagree": 1, "too_close_to_tell": 2}, "mean_difference": 0.417, "mean_absolute_difference_as_percent_of_the_mean_size": 22.6, "mean_absolute_difference_in_changes_between_members_as_percent_of_their_mean_size": 61.3}}}]}